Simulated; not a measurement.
{"formula": "Ca10(PO4)6Se", "space_group": "P-3", "property": "large polarons", "method": {"name": "r²SCAN, by Fröhlich's model and Feynman's solution of it, from the band masses, the Born charges and the vibrations at Γ", "program": "dft", "known_error": "In our tests on six simple semiconductors and halides, the electrons' coupling lay within 20% of the value that follows from measurements in five (listed by Devreese, arXiv:cond-mat/0004497) and was half of it in CuCl (whose measured phonon we took from memory), and holes, edges of d or f bands and compounds of Pb, Bi or Po weren't tested."}, "notes": ["Spin–orbit coupling is left out. Where an edge is made of the levels of Se, other than s levels, it can change that carrier's mass severalfold, and the other values change with the mass.", "Masses are in electron masses, at the polar phonons' energy from each band edge, and α is the Fröhlich coupling. The model leaves out short-range forces, which can trap a carrier whatever its α.", "The remaining notes are on the crystal's structure and ground state.", "The gap in r²SCAN is typically 20 to 30% too narrow, by our tests."], "caution": "Some of these results are doubtful; see the notes after them.", "values": {"electron_frohlich_coupling": 4.56, "electron_polaron_binding_meV": 223, "electron_polaron_mass_m_e": 2.9, "hole_frohlich_coupling": 15.6, "hole_polaron_binding_meV": null, "hole_polaron_mass_m_e": null, "mean_longitudinal_polar_phonon_meV": 46}, "structure": {"cell": {"a": 9.497, "c": 6.827}, "sites": [["Ca", "2d", "1/3", "2/3", 0.0124], ["Ca", "2d", "1/3", "2/3", 0.5204], ["Ca", "6g", 0.0128, 0.2626, 0.7496], ["P", "6g", 0.029, 0.4002, 0.2511], ["O", "6g", 0.0704, 0.3069, 0.4043], ["O", "6g", 0.0993, 0.3902, 0.0525], ["O", "6g", 0.1159, 0.5838, 0.302], ["O", "6g", 0.1569, 0.6734, 0.7551], ["Se", "1a", 0, 0, 0]], "relaxed_in": "r²SCAN", "starting_structure": "a measured one from the Crystallography Open Database"}, "ground_state": {"method": "r²SCAN", "program": "dft", "energy_above_hull_meV_per_atom": 0, "magnetic_order": "none"}, "notes_on_the_results": {"notes": ["ε∞ is 2.98 and ε₀ is 13.6, and 1/ε∞ − 1/ε₀, as a mean over directions, is 0.260. The longitudinal polar modes that screen most lie between 13 and 138 meV. One mean stands for them only roughly.", "Electrons, at Γ: the conductivity mass is 0.83, and α uses ⟨√m⟩² = 0.88. Summed over the polar modes, α is 4.56, and with a mean phonon of 46 meV the length √(ħ/2mω) is 9.8 Å. The polaron is bound by 223 meV, and its mass is 2.9.", "Holes, at Γ: the conductivity mass is 9.2, and α uses ⟨√m⟩² = 11, over 2 bands. Summed over the polar modes, α is 15.61, and with a mean phonon of 47 meV the length √(ħ/2mω) is 2.7 Å. The polaron is bound by 1350 meV, and its mass is 41000. With the band's anisotropy, the coupling is taken to add to the polaron's mass as α = 22.25 would in a round band. The bands' mixing, which is left out, would make the polaron heavier. By direction and band, the masses run from about 2.5 to 130 or more, so one mass stands for them only roughly. The polaron's binding and mass count as no value, since so strongly coupled a carrier may well trap itself and hop, which a large polaron's model doesn't describe."]}, "run_times": {"this_property": ["r²SCAN DFPT Γ-point phonons, permittivity and Born charges with their ground state (41 atoms, 24 k-points, further k-points of its own for the field's response): 2.8 min on 16 vCPUs (AMD EPYC).", "r²SCAN single point with band energies (41 atoms, 24 k-points, bands at 77 k-points): 27 s on 16 vCPUs (AMD EPYC).", "Together these used 52 vCPU-minutes."]}}